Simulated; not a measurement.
{"formula": "Li6BeO4", "space_group": "P6_3mc", "property": "spin–orbit splittings at the band edges", "method": {"name": "r²SCAN with spin–orbit coupling", "program": "dft", "known_error": "In our tests on 11 semiconductors with no atom heavier than tellurium, r²SCAN's split-off energies were typically 5% under the measured ones (in Carrier and Wei, arXiv:cond-mat/0403409), while its gaps are usually too narrow, and its spin splittings have had only one test against measurement (Sakano et al., arXiv:1205.3005)."}, "notes": ["The bands, and so the gap, were made self-consistent with spin–orbit coupling, with no atom moved.", "The remaining notes are on the crystal's structure and ground state.", "The gap in r²SCAN is typically 20 to 30% too narrow, by our tests."], "values": {"r²SCAN_gap_without_the_coupling_eV": 5.78, "r²SCAN_gap_with_the_coupling_eV": 5.78, "valence_top_at": "Γ", "conduction_bottom_at": "Γ", "valence_spin_splitting_meV": 0, "valence_spin_splitting_coefficient_α_eV_Å": "under 0.05", "conduction_spin_splitting_meV": 0, "conduction_spin_splitting_coefficient_α_eV_Å": "under 0.05"}, "structure": {"cell": {"a": 6.282, "c": 4.886}, "sites": [["Li", "6c", 0.1431, 0.8569, 0], ["Li", "6c", 0.4619, 0.5381, 0.3312], ["Be", "2b", "1/3", "2/3", 0.7248], ["O", "2b", "1/3", "2/3", 0.059], ["O", "6c", 0.1895, 0.8105, 0.613]], "relaxed_in": "r²SCAN", "starting_structure": "a calculated one from the Alexandria database"}, "ground_state": {"method": "r²SCAN", "program": "dft", "energy_above_hull_meV_per_atom": 15, "magnetic_order": "none"}, "notes_on_the_results": {"notes": ["Without the coupling, neither edge is a threefold level that lies clear of the other bands, so no split-off energy is given.", "Spins at the valence edge: the band's two branches lie within 1 meV of each other. Near Γ they have no splitting that is linear in k, or one with a coefficient under 0.05 eV Å.", "Spins at the conduction edge: the band's two branches lie within 1 meV of each other. Near Γ they have no splitting that is linear in k, or one with a coefficient under 0.05 eV Å."]}, "run_times": {"this_property": ["r²SCAN+SOC single point with band energies (22 atoms, 80 k-points, with a search for the band edges over many further k-points): 21 s on 16 vCPUs (Intel Xeon)."]}}